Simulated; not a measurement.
{"title": "On bare monoclinic HfO₂(-111), one Hf atom takes 4 OiPr", "sort": "removal by an acid", "process": "A model of a step in thermal atomic layer etching. Materials and reagents are varied systematically, so this pair needn't be a known or workable etch.", "surface": "bare monoclinic HfO₂(-111). The reacting atom is one of the top Hf atoms, chosen for its low coordination. It starts with 6 O as neighbours.", "notation": "Each energy is that of its equation's right side less the left, so it's negative where energy is released. What isn't in square brackets is a gas. OiPr is isopropoxide.", "series": [{"series": "On oxides, a metal atom takes 4 OiPr", "what_changes": "the surface", "here": "bare monoclinic HfO₂(-111)"}, {"series": "On bare monoclinic HfO₂(-111), one Hf atom takes 4 of an anionic ligand", "what_changes": "the ligand", "here": "OiPr"}, {"series": "On bare monoclinic HfO₂(-111), one Hf atom takes one OiPr after another", "what_changes": "their number", "here": 4}, {"series": "On oxides, a metal atom takes as many OiPr as its valence", "what_changes": "the surface", "here": "bare monoclinic HfO₂(-111)"}], "method": {"slab": "The slab was cut from the bulk crystal, with 3 trilayers, of which the lowest is held. Its back is bare and relaxed. For this record DFT relaxed all but the 36 held atoms of the slab's 108 (Hf₃₆O₇₂), in a periodic cell of 11.87 by 12.09 Å at 114° (1.31 nm²) that is 27.5 Å high.", "dft": "Plane-wave PAW DFT in our DFT code, with a cutoff of 570 eV (around which the plane waves fade out), the Γ point alone, Gaussian smearing of 0.02 eV and a dipole correction. Each gas is one molecule in a box, at the same cutoff. Structures were converged on r²SCAN+rVV10's own forces, to 0.03 eV/Å unless a doubt says otherwise, by our optimiser, in which a learned potential only chooses the next point. Each energy is then a single point with a search for lower electronic states, magnetic ones included. The values in HSE06-D3(BJ), rev-vdW-DF2, RPBE and ωB97M-V are such single points on r²SCAN+rVV10's structures, and not those methods' own minima or saddles. RPBE has no dispersion term, so can put a state that dispersion binds, as it does a large adsorbed molecule, far too high.", "search": "Each changed surface was searched with the potential PET-MAD-S 1.6, learned from r²SCAN without spin, with D3(BJ) added, in 528 to 624 relaxations from random starts, short hot dynamics, ligands placed anew, hops of anions and hops of protons. Only forms in which every ligand is whole and bonded to the reacting atom, and no other metal atom has moved by over 1.6 Å, were counted. Those counts include a deeper search, from new starts and with more moves of anions, for the surface with 3 OiPr on its Hf atom and 3 H on its O atoms, the surface with 4 OiPr on its Hf atom and 4 H on its O atoms and the surface without its Hf atom and with 4 H in its place. The vacancy was also searched without the limit on moves, which gained 0.1 eV at most. More starts were then made from these states' forms and their relatives' (with other ligands, or more or fewer, on this slab or a like one), and most were first relaxed and ranked with a second learned potential. Such a start led DFT to the given form of [the surface with 3 OiPr on its Hf atom and 3 H on its O atoms]. This record's counts and times leave out that ranking, and the starts that weren't kept. Molecules' shapes and spins were searched with the learned potential OrbMol-v2. DFT relaxed the lowest one or few of each, and its own lowest is given. A lower form may exist.", "crystal": "The bulk crystal is HfO₂ in the space group P2_1/c, relaxed in r²SCAN+rVV10, with a 4×4×4 mesh of k-points."}, "known_errors": ["This sort missed our check against whether acetylacetone etches oxide powders continuously, a little or not at all, which tests only an order. Over 9 cases, the energy of an atom's whole removal from one flat face in r²SCAN+rVV10 put 7 of 20 like pairs (35%) in the measured order, where the mark was 75% and chance gives 50%. So these energies alone don't tell which oxides an acid etches. No other acid was tested. Split afterwards, 4 of 6 pairs of one valence were right, but only 3 of the other 14. The likely reason is that these energies lack the entropy of the gas that is used up, and so favour a metal that takes more ligands.", "A search with twice the effort and another seed led DFT to a form of one of the changed surfaces over 0.1 eV lower in 11 of 46 repeated cases (by up to 1.33 eV). Those repeats were made without any deeper search. On halides, slabs with 1.5 to 2.1 times the atoms changed 12 cases' energies by 0.076 eV on average (2.1% of their mean size), and by at most 0.22. VASP, on the same structures and where it found the same total moments, changed 26 cases' energies by 0.035 eV on average (1.3% of their mean size), and by at most 0.18. A finer k-mesh changed 24 cases' energies by 0.007 eV on average (0.2% of their mean size), and by at most 0.08.", "With two or more ligands on the atom, one search alone can miss a far lower form. ", "Molecules and crystals passed our check of the changes between like cases, against measured or tabulated enthalpies, which include the vibrations that these energies lack. r²SCAN+rVV10's mean errors, with their shares of the enthalpies' mean size, were 0.17 eV (5%) for 19 sublimations of halides, 0.10 eV (9%) for 13 gaseous dimers and adducts, 0.31 eV (33%) for 9 gas reactions that each exchange two to four F for Cl (half of it from InF₃ alone) and 0.33 eV (35%) for 4 reactions that form gaseous acetylacetonates. In the first two groups its values mostly lie above the enthalpies. On r²SCAN+rVV10's structures the four shares were 4, 8, 50 and 52% in HSE06-D3(BJ); 11, 10, 39 and 46% in rev-vdW-DF2; 43, 42, 41 and 53% in RPBE; 4, 5, 35 and 24% in ωB97M-V.", "Energies are electronic ones, extrapolated to no smearing, with no zero-point, thermal or entropy terms and no spin–orbit coupling. They hold for this slab and coverage, and the slab's size wasn't varied for this case.", "These are differences between minima. No barrier was calculated, nor any decomposition of the ligands, and each gas is the one written molecule, though some would condense or form larger ones."], "doubts": ["Some of these results are doubtful; see the notes after them."], "values": [{"quantity": "energy to take up the last ligand from its acid", "definition": "[the surface with 3 OiPr on its Hf atom and 3 H on its O atoms] + iPrOH → [the surface with 4 OiPr on its Hf atom and 4 H on its O atoms]", "eV": {"r²SCAN+rVV10": -0.83, "HSE06-D3(BJ)": -0.89, "rev-vdW-DF2": -0.96, "ωB97M-V": -0.67}}, {"quantity": "energy for the atom to leave with its ligands", "definition": "[the surface with 4 OiPr on its Hf atom and 4 H on its O atoms] → [the surface without its Hf atom and with 4 H in its place] + Hf(OiPr)₄", "eV": {"r²SCAN+rVV10": 4.66, "HSE06-D3(BJ)": 4.73, "rev-vdW-DF2": 3.87, "RPBE": 0.31, "ωB97M-V": 4.88}, "agreement": "The 4 methods with dispersion agree on the sign, and span 1.01 eV, or 22% of r²SCAN+rVV10's value. RPBE, without dispersion, has the same sign as r²SCAN+rVV10."}, {"quantity": "energy of the whole removal from this site", "definition": "[the starting surface] + 4 iPrOH → [the surface without its Hf atom and with 4 H in its place] + Hf(OiPr)₄", "eV": {"r²SCAN+rVV10": -0.72, "HSE06-D3(BJ)": -0.56, "rev-vdW-DF2": -0.77, "RPBE": -0.52, "ωB97M-V": -0.58}, "agreement": "The 4 methods with dispersion agree on the sign, and span 0.21 eV, or 29% of r²SCAN+rVV10's value. RPBE, without dispersion, has the same sign as r²SCAN+rVV10."}, {"quantity": "energy of the whole removal from the bulk crystal", "definition": "[one Hf atom's share of the bulk crystal] + 4 iPrOH → Hf(OiPr)₄ + 2 H₂O", "eV": {"r²SCAN+rVV10": 1.79, "HSE06-D3(BJ)": 1.8, "rev-vdW-DF2": 1.4, "RPBE": 0.8, "ωB97M-V": 1.87}, "agreement": "The 4 methods with dispersion agree on the sign, and span 0.47 eV, or 26% of r²SCAN+rVV10's value. RPBE, without dispersion, has the same sign as r²SCAN+rVV10."}], "notes": ["In the search for the surface with 3 OiPr on its Hf atom and 3 H on its O atoms, the learned potential met a form 0.86 eV below the given one, in which a ligand was no longer bonded to the reacting atom, and which DFT didn't calculate. That form was passed over, so the state may be metastable.", "With 3 OiPr, 2 of the surface's own O have changed site. That state's energy includes this, on which the methods can differ much.", "With 3 OiPr, a ligand is mainly bonded to a neighbouring Hf atom.", "With 4 OiPr, the Hf atom has moved 2.4 Å from its site, and is already partly removed."], "states": {"about": "All of these are r²SCAN+rVV10's, unless a key names another method. An atom's number is its place in the cell, and a bonded neighbour is any atom within about 1.3 times the sum of the covalent radii. A slab's gap and edges are those of the whole thin slab at its k-points, surface states and underside included, so they aren't the material's own. Where a molecule has no bound empty level, its LUMO is a state of its box. The dipole is the whole cell's, and is positive where its positive end is on top. Numbers differ from state to state. Positions are those of the reacting atom, its ligands and their bonded neighbours, or of the atoms around a vacancy, with the vacuum along +z.", "each": [{"state": "the starting surface", "formula": "Hf₃₆O₇₂", "bonded_neighbours_Å": {"Hf99": "O106 1.97, O75 1.99, O96 2.11, O78 2.24, O102 2.26, O105 2.26"}, "bonds_that_tie_it_to_the_surface_Å": {"Hf99": [1.97, 1.99, 2.11, 2.24, 2.26, 2.26]}, "bader_charges_e": {"Hf99": 2.69}, "gap_eV": {"r²SCAN+rVV10": 4.56, "HSE06-D3(BJ)": 5.67}, "band_edges_from_the_vacuum_eV": {"r²SCAN+rVV10": {"highest_filled": -6.86, "lowest_empty": -2.3}, "HSE06-D3(BJ)": {"highest_filled": -7.54, "lowest_empty": -1.87}}, "dipole_e_Å": 0.0, "positions_Å": "O75 -0.26 2.71 12.28; O78 -3.05 3.57 12.62; O96 0.09 5.15 13.83; Hf99 -1.19 3.47 13.87; O102 -2.40 1.60 14.22; O105 -2.34 5.36 14.33; O106 0.33 2.60 14.77"}, {"state": "the surface with 3 OiPr on its Hf atom and 3 H on its O atoms", "formula": "Hf₃₆C₉H₂₄O₇₅", "other_starts_relaxed_by_dft_lie_higher_by_eV": [0.21, 0.33, 0.59, 0.82, 0.84, 0.93, 1.36], "bonded_neighbours_Å": {"Hf99": "O96 2.02, O134 2.03, O105 2.11, O75 2.14, O112 2.22, O78 2.24", "H109": "O106 0.96", "H110": "O108 0.96", "H111": "O102 0.97"}, "bonds_that_tie_it_to_the_surface_Å": {"Hf99": [2.02, 2.11, 2.14, 2.24]}, "ligands'_bonds_to_metal_atoms_Å": ["OiPr: O112–Hf82 2.12, O112–Hf99 2.22", "OiPr: O123–Hf89 2.34, O123–Hf92 2.23, O123–Hf99 2.74", "OiPr: O134–Hf99 2.03"], "rise_from_its_starting_place_Å": 0.18, "bader_charges_e": {"Hf99": 2.72, "O112": -1.25, "O123": -1.25, "O134": -1.23, "sum over the ligands": -2.1}, "gap_eV": {"r²SCAN+rVV10": 4.5, "HSE06-D3(BJ)": 5.61}, "dipole_e_Å": 0.76}, {"state": "the surface with 4 OiPr on its Hf atom and 4 H on its O atoms", "formula": "Hf₃₆C₁₂H₃₂O₇₆", "other_starts_relaxed_by_dft_lie_higher_by_eV": [0.07, 0.13, 0.27], "bonded_neighbours_Å": {"Hf99": "O144 1.97, O106 1.98, O110 2.06, O102 2.11, O133 2.19, O122 2.40", "H109": "O105 1.04", "H121": "O75 0.98", "H155": "O96 0.98", "H156": "O108 0.96"}, "bonds_that_tie_it_to_the_surface_Å": {"Hf99": [1.98, 2.11]}, "ligands'_bonds_to_metal_atoms_Å": ["OiPr: O110–Hf99 2.06", "OiPr: O122–Hf89 2.09, O122–Hf99 2.40", "OiPr: O133–Hf92 2.14, O133–Hf99 2.19", "OiPr: O144–Hf99 1.97"], "rise_from_its_starting_place_Å": 1.9, "bader_charges_e": {"Hf99": 2.7, "O110": -1.24, "O122": -1.26, "O133": -1.26, "O144": -1.25, "sum over the ligands": -2.75}, "gap_eV": {"r²SCAN+rVV10": 4.38, "HSE06-D3(BJ)": 5.53}, "band_edges_from_the_vacuum_eV": {"r²SCAN+rVV10": {"highest_filled": -5.95, "lowest_empty": -1.57}, "HSE06-D3(BJ)": {"highest_filled": -6.71, "lowest_empty": -1.18}}, "dipole_e_Å": 0.59, "positions_Å": "O75 -0.22 2.63 12.31; Hf89 -4.18 2.05 13.57; Hf92 -1.79 -0.52 13.71; O96 0.21 5.32 14.25; Hf99 -1.38 2.07 15.78; O102 -2.10 1.54 13.86; O105 -2.47 5.69 14.44; O106 0.37 2.46 14.92; O108 -5.31 6.29 14.89; H109 -2.20 4.96 15.13; O110 -1.86 4.04 16.16; C111 -1.88 4.75 17.40; C112 -0.63 5.62 17.52; C113 -3.15 5.58 17.53; H114 -1.87 4.01 18.20; H115 -0.58 6.08 18.51; H116 -0.64 6.42 16.77; H117 0.26 5.02 17.36; H118 -3.20 6.36 16.77; H119 -3.19 6.06 18.51; H120 -4.03 4.95 17.43; H121 -1.06 2.53 12.81; O122 -3.77 2.02 15.62; C123 -4.45 2.05 16.88; C124 -5.86 2.60 16.80; C125 -4.44 0.65 17.48; H126 -3.86 2.72 17.53; H127 -6.51 1.92 16.24; H128 -6.28 2.71 17.80; H129 -5.87 3.58 16.32; H130 -3.41 0.31 17.63; H131 -4.95 0.64 18.45; H132 -4.94 -0.04 16.80; O133 -1.46 -0.11 15.79; C134 -0.97 -0.92 16.88; C135 0.51 -1.23 16.70; C136 -1.79 -2.19 17.08; H137 -1.08 -0.30 17.77; H138 0.94 -1.62 17.63; H139 1.06 -0.33 16.42; H140 0.65 -2.01 15.94; H141 -1.51 -2.96 16.36; H142 -2.86 -1.99 17.00; H143 -1.57 -2.60 18.07; O144 -0.78 1.90 17.64; C145 0.12 2.18 18.68; C146 -0.04 1.17 19.81; C147 1.55 2.23 18.16; H148 -0.13 3.18 19.09; H149 0.57 1.46 20.67; H150 0.28 0.18 19.49; H151 -1.08 1.12 20.13; H152 1.87 1.24 17.84; H153 2.23 2.57 18.95; H154 1.62 2.90 17.31; H155 -0.01 4.41 14.54; H156 -5.55 5.52 15.43"}, {"state": "iPrOH", "formula": "C₃H₈O", "bonded_neighbours_Å": {"H1": "O2 0.96"}, "bader_charges_e": {"H1": 0.55, "O2": -1.11}}, {"state": "the surface without its Hf atom and with 4 H in its place", "formula": "Hf₃₅H₄O₇₂", "other_starts_relaxed_by_dft_lie_higher_by_eV": [0.09, 0.2], "bonded_neighbours_Å": {"H108": "O96 0.98", "H109": "O75 0.97", "H110": "O105 0.96", "H111": "O107 0.96", "O75": "H109 0.97, Hf54 2.10, Hf82 2.17", "O105": "H110 0.96, Hf82 2.00", "O78": "Hf89 2.06, Hf57 2.10, Hf84 2.11", "O96": "H108 0.98, Hf88 2.06, Hf93 2.27", "O104": "Hf93 1.97, Hf84 1.97", "O101": "Hf89 2.02, Hf92 2.03"}, "gap_eV": {"r²SCAN+rVV10": 4.55, "HSE06-D3(BJ)": 5.66}, "dipole_e_Å": 0.05, "positions_Å": "O75 -0.25 2.63 12.32; O78 -3.16 3.58 12.61; O96 0.25 5.31 14.26; O101 -2.56 1.29 14.37; O104 -2.44 5.64 14.39; O105 0.59 2.65 14.92; O107 -5.31 6.28 14.92; H108 0.07 4.40 14.58; H109 -1.04 2.93 12.79; H110 -0.25 2.29 15.24; H111 -5.53 5.53 15.48"}, {"state": "Hf(OiPr)₄", "formula": "HfC₁₂H₂₈O₄", "bonded_neighbours_Å": {"Hf1": "O24 1.92, O35 1.92, O2 1.92, O13 1.92"}, "bader_charges_e": {"Hf1": 2.64, "O2": -1.27, "O13": -1.27, "O24": -1.27, "O35": -1.27}, "homo_lumo_gap_eV": {"r²SCAN+rVV10": 5.92, "HSE06-D3(BJ)": 6.41}, "positions_Å": "Hf1 8.76 10.14 10.84; O2 7.94 9.06 9.48; C3 7.76 8.23 8.36; C4 7.77 9.07 7.09; C5 8.84 7.16 8.33; H6 6.78 7.74 8.46; H7 7.56 8.46 6.21; H8 8.74 9.55 6.97; H9 7.01 9.86 7.16; H10 9.83 7.62 8.25; H11 8.71 6.49 7.48; H12 8.81 6.57 9.25; O13 7.82 9.91 12.50; C14 7.26 10.14 13.77; C15 8.20 9.61 14.84; C16 6.98 11.63 13.94; H17 6.31 9.59 13.83; H18 7.77 9.74 15.83; H19 9.15 10.15 14.80; H20 8.40 8.55 14.68; H21 7.92 12.19 13.88; H22 6.52 11.83 14.91; H23 6.32 11.98 13.15; O24 10.59 9.62 11.04; C25 11.93 9.46 11.45; C26 12.01 9.46 12.97; C27 12.78 10.56 10.84; H28 12.28 8.49 11.08; H29 11.37 8.68 13.38; H30 11.67 10.42 13.36; H31 13.03 9.28 13.31; H32 12.45 11.53 11.20; H33 12.69 10.55 9.75; H34 13.83 10.43 11.10; O35 8.71 11.99 10.33; C36 8.82 13.22 9.67; C37 10.27 13.68 9.69; C38 8.29 13.09 8.25; H39 8.20 13.95 10.21; H40 10.90 12.97 9.16; H41 10.37 14.66 9.22; H42 10.62 13.76 10.72; H43 7.26 12.73 8.26; H44 8.32 14.04 7.72; H45 8.89 12.36 7.69"}, {"state": "H₂O", "formula": "H₂O", "bonded_neighbours_Å": {"H1": "O2 0.96"}, "bader_charges_e": {"H1": 0.57, "O2": -1.14}}]}, "notes_on_the_results": {"doubts": ["In the surface with 4 OiPr on its Hf atom and 4 H on its O atoms the ligands come within 3.0 Å of their periodic images, so its energy is that of a crowded layer."]}, "run_times": ["r²SCAN+rVV10 relaxation in our DFT code, with the learned potential PET-MAD choosing the steps, 19 runs (108 to 156 atoms): 40 to 402 s each on 16 vCPUs (AMD EPYC, AMD EPYC 9755, Intel Xeon).", "r²SCAN+rVV10 single point in our DFT code, with a search for lower electronic states, 19 runs (108 to 156 atoms): 88 to 456 s each on 16 vCPUs (AMD EPYC, AMD EPYC 9755, Intel Xeon, Intel Xeon Platinum 8488C).", "search for low forms with the learned potential PET-MAD and D3(BJ), 10 runs (111 to 156 atoms): 1,332 to 5,909 s each on 16 vCPUs (AMD EPYC, Intel Xeon).", "search for low forms with the learned potential PET-MAD and D3(BJ), 2 runs (108 to 111 atoms): 1,807 to 2,414 s each on 32 vCPUs (AMD EPYC).", "rev-vdW-DF2 single point in our DFT code, with a search for lower electronic states, 5 runs (108 to 156 atoms): 42 to 240 s each on 16 vCPUs (AMD EPYC, AMD EPYC 9755, Intel Xeon).", "RPBE single point in our DFT code, with a search for lower electronic states, 5 runs (108 to 156 atoms): 43 to 129 s each on 16 vCPUs (AMD EPYC, AMD EPYC 9755, Intel Xeon).", "HSE06-D3(BJ) single point in our DFT code, with a search for lower electronic states, 3 runs (108 to 111 atoms): 19 to 24 s each on one H200.", "ωB97M-V single point in our DFT code, with a search for lower electronic states, 3 runs (108 to 111 atoms): 45 to 53 s each on one H200.", "HSE06-D3(BJ) single point in our DFT code, with a search for lower electronic states, 2 runs (144 to 156 atoms): 22 to 26 s each on one H100.", "ωB97M-V single point in our DFT code, with a search for lower electronic states, 2 runs (144 to 156 atoms): 46 to 81 s each on one H100.", "search for a molecule's low forms with the learned potential OrbMol-v2, 3 runs (3 to 45 atoms): 8 to 216 s each on 8 vCPUs (AMD EPYC).", "r²SCAN+rVV10 relaxation of a molecule in our DFT code, with the learned potential OrbMol-v2 choosing the steps, 3 runs (3 to 45 atoms): 14 to 154 s each on 16 vCPUs (AMD EPYC, Intel Xeon).", "r²SCAN+rVV10 single point of a molecule in our DFT code, with a search for lower electronic states, 2 runs (3 to 12 atoms): 32 to 40 s each on 8 vCPUs (AMD EPYC).", "rev-vdW-DF2 single point of a molecule in our DFT code, with a search for lower electronic states, 2 runs (3 to 12 atoms): 18 to 24 s each on 8 vCPUs (AMD EPYC).", "RPBE single point of a molecule in our DFT code, with a search for lower electronic states, 2 runs (3 to 12 atoms): 11 to 14 s each on 8 vCPUs (AMD EPYC).", "HSE06-D3(BJ) single point of a molecule in our DFT code, with a search for lower electronic states, 2 runs (3 to 12 atoms): 20 to 32 s each on 8 vCPUs (AMD EPYC).", "a run of our DFT code that needed more memory (12 atoms): 41 s on 8 vCPUs (AMD EPYC).", "ωB97M-V single point of a molecule in our DFT code, with a search for lower electronic states (12 atoms): 16 s on one H200.", "r²SCAN+rVV10 single point of a molecule in our DFT code, with a search for lower electronic states (45 atoms): 106 s on 16 vCPUs (AMD EPYC).", "rev-vdW-DF2 single point of a molecule in our DFT code, with a search for lower electronic states (45 atoms): 51 s on 16 vCPUs (AMD EPYC).", "RPBE single point of a molecule in our DFT code, with a search for lower electronic states (45 atoms): 31 s on 16 vCPUs (AMD EPYC).", "HSE06-D3(BJ) single point of a molecule in our DFT code, with a search for lower electronic states (45 atoms): 168 s on 16 vCPUs (AMD EPYC).", "a run of our DFT code that needed more memory (45 atoms): 273 s on 16 vCPUs (Intel Xeon).", "ωB97M-V single point of a molecule in our DFT code, with a search for lower electronic states (45 atoms): 48 s on one H100.", "ωB97M-V single point of a molecule in our DFT code, with a search for lower electronic states (3 atoms): 66 s on 8 vCPUs (AMD EPYC).", "r²SCAN+rVV10 single point of the bulk crystal in our DFT code, with a search for lower electronic states (12 atoms): 11 s on 16 vCPUs (AMD EPYC).", "rev-vdW-DF2 single point of the bulk crystal in our DFT code, with a search for lower electronic states (12 atoms): 7 s on 16 vCPUs (AMD EPYC).", "RPBE single point of the bulk crystal in our DFT code, with a search for lower electronic states (12 atoms): 6 s on 16 vCPUs (AMD EPYC).", "HSE06-D3(BJ) single point of the bulk crystal in our DFT code, with a search for lower electronic states (12 atoms): 18 s on one H100.", "ωB97M-V single point of the bulk crystal in our DFT code, with a search for lower electronic states (12 atoms): 25 s on one H200."]}